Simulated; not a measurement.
{"formula": "SrSc4Ag5", "space_group": "P4/mmm", "property": "electric field gradients and quadrupole couplings", "method": {"name": "r²SCAN", "program": "dft", "known_error": "In our tests on 74 crystals, 83 quadrupole couplings of various elements lay typically 10% from the measured ones, and within 25% four times in five, though small ones can be far off."}, "notes": ["The gradients are for atoms at rest. Vzz is the tensor's principal value of largest size. A coupling is the size of eQVzz/h, for the isotope's tabulated quadrupole moment Q (Stone, IAEA, INDC(NDS)-0833, 2021). A site's number counts its element's sites in the structure's order."], "caution": "Some of these results are doubtful; see the notes after them.", "values": {"sites": {"Sr": {"Vzz_1e21_V_per_m2": -8.13, "asymmetry": 0.0, "isotope": "87Sr", "quadrupole_coupling_size_MHz": 60.0, "highest_NQR_line_MHz": 9.99}, "Sc1": {"Vzz_1e21_V_per_m2": 0.71, "asymmetry": 0.0, "Vzz_axis": "along c", "isotope": "45Sc", "quadrupole_coupling_size_MHz": 3.77, "highest_NQR_line_MHz": 0.809}, "Sc2": {"Vzz_1e21_V_per_m2": 0.18, "asymmetry": 0.0, "Vzz_axis": "along c", "isotope": "45Sc", "quadrupole_coupling_size_MHz": 0.936, "highest_NQR_line_MHz": 0.201}, "Ag1": {"Vzz_1e21_V_per_m2": null}, "Ag2": {"Vzz_1e21_V_per_m2": -0.92, "asymmetry": 0.0}, "Ag3": {"Vzz_1e21_V_per_m2": -1.67, "asymmetry": 0.0}}}, "structure": {"cell": {"a": 3.488, "c": 17.637}, "sites": [["Sr", "1a", 0, 0, 0], ["Sc", "2g", 0, 0, 0.2156], ["Sc", "2g", 0, 0, 0.4052], ["Ag", "1d", 0.5, 0.5, 0.5], ["Ag", "2h", 0.5, 0.5, 0.1302], ["Ag", "2h", 0.5, 0.5, 0.3106]], "relaxed_in": "r²SCAN", "starting_structure": "a calculated one from the Alexandria database"}, "ground_state": {"method": "r²SCAN", "program": "dft", "energy_above_hull_meV_per_atom": 36, "magnetic_order": "none"}, "notes_on_the_results": {"notes": ["In 10²¹ V/m², Vzz comes out as −0.25 (asymmetry 0.00) at Ag1. That isn't given as a value, since it changes much with the k-points.", "At Sc2, a coarser mesh of k-points changes the gradient by 11%.", "At Sr, Ag2 and Ag3, a coarser mesh of k-points may change the gradient by up to a quarter, or by 0.04 × 10²¹ V/m² where it is small."]}, "run_times": {"this_property": ["r²SCAN single point with electric field gradients, 2 runs (10 atoms): 16 s (1,944 k-points) and 16 s (900 k-points) on 16 vCPUs."]}}